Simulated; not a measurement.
{"formula": "Cu2(NO3)4·5H2O", "space_group": "C2/c", "property": "effective masses", "method": {"name": "r²SCAN+rVV10 without spin–orbit coupling or phonons, as the bare bands' conductivity masses, averaged over each edge's carriers at 300 K", "program": "The DFT code and BoltzTraP2 26.3.1"}, "notes": ["A carrier's mass is the harmonic mean over directions.", "The distance to the next band is the least at one k-point, among the states within 0.1 eV of the edge.", "The moments are held in their order, which a real crystal may have lost at 300 K. Another order, even of nearly the same energy, can halve or double a heavy mass.", "Values are capped at 50 mₑ. A heavier mass is only rough, and the interpolation's noise can make it far too light.", "Coordinates of k are in the reciprocal axes of the conventional cell.", "The remaining notes are on the crystal's structure and ground state.", "Without a U, the gap in r²SCAN+rVV10 of a compound with moments on an open d shell can be several times too narrow.", "r²SCAN+rVV10 can choose the wrong magnetic order, or give one to a crystal that really has none."], "caution": "Some of these results are doubtful; see the notes after them.", "values": {"electron_mass_mₑ": "over 50", "electron_masses_by_direction_mₑ": {"at 4° from c": "over 50", "along b": "over 50", "at 4° from the normal to the bc plane": "over 50"}, "electron_density_of_states_mass_mₑ": 32, "effective_density_of_conduction_states_at_300_K_per_cm3": 4.6e+21, "conduction_bottom_at": "zone-boundary point k = (0.5, 0.5, 0)", "distance_to_the_next_conduction_band_of_its_spin_eV": 0.0, "hole_mass_mₑ": 4.1, "hole_masses_by_direction_mₑ": {"along b": 1.4, "along c": "over 50", "normal to the bc plane": "over 50"}, "hole_density_of_states_mass_mₑ": 9.8, "effective_density_of_valence_states_at_300_K_per_cm3": 7.7e+20, "valence_top_at": "zone-boundary point k = (0.5, 0.5, 0)", "distance_to_the_next_valence_band_of_its_spin_eV": 0.0}, "structure": {"cell": {"a": 21.932, "b": 4.873, "c": 15.519, "beta": 133.59}, "sites": [["Cu", "8f", 0.1236, 0.0142, 0.0101], ["N", "8f", 0.0964, 0.4236, 0.5875], ["N", "8f", 0.1699, 0.0279, 0.3877], ["H", "8f", -0.0002, 0.2216, 0.8229], ["H", "8f", 0.031, 0.0595, 0.6241], ["H", "8f", 0.0494, 0.4139, 0.2972], ["H", "8f", 0.2258, 0.3799, 0.8397], ["H", "8f", 0.2331, 0.3001, 0.3331], ["O", "4e", 0, 0.5316, 0.25], ["O", "8f", 0.0057, 0.046, 0.861], ["O", "8f", 0.0755, 0.4386, 0.1292], ["O", "8f", 0.088, 0.1585, 0.5837], ["O", "8f", 0.1257, 0.4814, 0.048], ["O", "8f", 0.1575, 0.2685, 0.3978], ["O", "8f", 0.1569, 0.166, 0.9288], ["O", "8f", 0.1954, 0.0313, 0.8392], ["O", "8f", 0.242, 0.0227, 0.6587]], "relaxed_in": "r²SCAN+rVV10", "starting_structure": "a calculated one from the Materials Project"}, "ground_state": {"method": "r²SCAN+rVV10", "program": "dft", "energy_above_hull_meV_per_atom": 0, "magnetic_order": "antiferromagnetic", "kind_of_order_is_decided_in_this_method": false}, "notes_on_the_results": {"notes": ["Electrons, whose edge lies at the zone-boundary point k = (0.5, 0.5, 0): 160 mₑ at 4° from c, 2100 along b and 2200 at 4° from the normal to the bc plane, with a harmonic mean of 430. Their density-of-states mass, with all bands and valleys, is 32.3 mₑ. At the edge's own wavevector, the next band of its spin lies 0.01 eV higher. Among the states within 0.1 eV of the edge, that vertical distance falls to zero.", "Holes, whose edge lies at the zone-boundary point k = (0.5, 0.5, 0): 1.36 mₑ along b, 670 along c and over 81000 normal to the bc plane, with a harmonic mean of 4.06. Their density-of-states mass, with all bands and valleys, is 9.84 mₑ. At the edge's own wavevector, the next band of its spin lies 0.01 eV lower. Among the states within 0.1 eV of the edge, that vertical distance falls to zero.", "The gap of these bands, 1.61 eV, is well under HSE06's, 4.32, but HSE06 can overstate the gaps of such compounds, so either may be the nearer.", "The remaining notes are on the crystal's structure and ground state.", "The magnetic order is undecided, since the lowest states are too close to rank with confidence."], "on_the_method": {"known_error": "We have no test on magnets or on bands as narrow as its electrons' and holes', whose masses depend strongly on the functional, and whose real carriers often hop as small polarons."}}, "run_times": {"this_property": ["r²SCAN+rVV10 single point with band energies, 8 runs (66 atoms, 81 k-points, spin-polarised): from 81 s (bands at 2 k-points) to 5.4 min (bands at 260 k-points) on 16 vCPUs (AMD EPYC), summing to 32 min.", "BoltzTraP2, band interpolation and Boltzmann transport (66 atoms, 12 bands, 380 irreducible k-points): 4 s on 4 vCPUs (Intel Xeon).", "Together these used 8.6 vCPU-hours."]}}